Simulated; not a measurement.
{"formula": "InSbS", "space_group": "C2/m", "property": "point defect", "of": {"defect": "interstitial H"}, "method": {"name": "r²SCAN+rVV10 supercell at one k-point, searched from several starting structures in PBEsol, corrected for its size, and set against HSE06's band edges", "program": "VASP 6.6.1, with our DFT code for the band edges and the permittivity, and pydefect 0.10.1 for the correction", "known_error": "Hydrogen's levels were 0.07 eV from measured ones on average in eight semiconductors; formation energies were 0.5 eV off for Schottky and Frenkel pairs, nearly all in halides, and a like calculation of neutral oxygen vacancies was 0.8 eV off."}, "notes": ["Charges from +1 to −1 were calculated, in a supercell of 48 atoms whose images lie 11.2 Å apart. There, at one mean-value k-point, away from Γ, VASP relaxed 13 defect structures with PBEsol, and then, with r²SCAN+rVV10, the best at each charge that the defect held. A relaxation stops, often at its first step in the second functional, once it is predicted to gain under 4 meV more in the first or 8 meV in the second, and that gain is counted. One that runs out of steps may have up to 50 meV left. The size correction (after Kumagai and Oba) uses a static permittivity of 7.8 to 12.8 by axis.", "H₂ is taken as no richer than at 1000 K and 1 bar, and all else is at 0 K. Steam and hydrogen's other gaseous compounds are counted only as solids at 0 K, so in a crystal that hydrogen reduces easily the true formation energy is higher.", "Only its likeliest places were calculated, so a lower one may have been missed. Only the nearest neighbours are listed, so longer bonds may be left out.", "The remaining notes are on the crystal's structure and ground state.", "Without spin–orbit coupling, a narrow gap in r²SCAN+rVV10 of a compound of Sb, Te, Hg or Tl can be too wide as well as too narrow."], "caution": "The crystal's structure or ground state is in some doubt; see the notes after the results.", "values": {"host_band_gap_eV": 1.41, "stable_charges": [1, -1], "transition_levels": [{"charges": "+1/-1", "above_valence_band_eV": 0.8, "below_conduction_band_eV": 0.61}], "formation_energy_with_fermi_level_at_valence_band_top_eV": {"+1": 1.11, "0": 2.14, "-1": 2.71}, "formation_energy_with_fermi_level_in_mid_gap_eV": 1.82, "growth_for_these_energies": {"favours_the_defect": "most", "chemical_potentials_from_elements_at_0_K_eV": {"H": -0.71}, "in_equilibrium_with": ["H₂ gas at 1000 K and 1 bar"]}, "capture_of_a_carrier": {"charge_before": 0, "captures": "electron", "zero_phonon_line_eV": 0.83, "relaxation_energy_eV": 0.75, "mean_phonon_energy_meV": null, "huang_rhys_factor": null, "classical_barrier_to_nonradiative_capture_eV": null, "emission_peak_if_radiative_eV": null, "emission_width_at_300_K_eV": null}}, "structure": {"cell": {"a": 12.235, "b": 3.984, "c": 7.87, "beta": 112.81}, "sites": [["In", "4i", 0.176, 0, 0.1063], ["Sb", "4i", 0.1584, 0, 0.448], ["S", "4i", 0.3891, 0, 0.1122]], "relaxed_in": "r²SCAN+rVV10", "starting_structure": "a calculated one from the Alexandria database"}, "ground_state": {"method": "r²SCAN+rVV10", "program": "our DFT code", "energy_above_hull_meV_per_atom": 57, "magnetic_order": "none"}, "notes_on_the_results": {"notes": ["Aligned by the mean electrostatic potential, HSE06's valence-band top lies 0.14 eV below r²SCAN+rVV10's, and its conduction-band bottom 0.17 eV above r²SCAN+rVV10's, whose gap is 1.09 eV with the supercell's settings. These values leave out spin–orbit coupling, which narrows the ground state's gap by 0.06 eV. Unless it is said below, a deep level stays put while those edges move, so its depth changes by that edge's shift.", "The level (+1/−1) takes more than one electron at once (negative U), and there the charge 0 lies 0.22 eV higher.", "At a charge of +1, it has 1 S at 1.36 Å. At a charge of −1, it has 1 Sb at 1.82 Å.", "At a charge of 0 the defect can capture an electron from the conduction-band bottom, which frees 0.83 eV. The atoms then rearrange, by 12.2 amu^½ Å in mass-weighted distance, and give 0.75 eV to phonons, so the emission peaks at 0.08 eV. An atom moves by 1.5 Å or more, so that distance is too long if a like site lies nearer. By the forces that set off that motion, the phonons' mean energy is 13 meV, and so the Huang–Rhys factor is 58. That makes the band 0.23 eV wide at half its height in the cold, and 0.47 eV at 300 K. The two states' parabolas cross 0.00 eV up, which is the classical barrier to capture without light. Any error in HSE06's gap passes into these energies. This capture is at the level (0/−1), 0.58 eV above the valence-band top and 0.83 eV below the conduction-band bottom. That isn't among the levels above, since the state at a charge of 0 misses being stable by 0.22 eV where it comes nearest. In that state, with one unpaired electron and 38% of the atoms' spin on one In and one Sb, it has 1 S at 1.36 Å, and one In atom has moved 0.9 Å away from it. One pair of parabolas doesn't describe so long a move, so the phonons' energy, the Huang–Rhys factor and the barrier can't be trusted. By these energies so much of what the capture frees goes to phonons that it would hardly give light, so its peak and width are only for information. In our tests in GaN, this method's emission peaks were 0.15 to 0.9 eV too low.", "The remaining notes are on the crystal's structure and ground state.", "The crystal lies 57 meV per atom above another structure of this formula, one from our own calculations in space group Pnma."]}, "run_times": {"this_property": ["Our DFT code, r²SCAN single point, 2 runs (6 atoms): 3 s (60 k-points) and 10 s (240 k-points) on 4 vCPUs.", "Our DFT code, r²SCAN single point with band energies (6 atoms, 60 k-points, bands at 114 k-points): 4 s on 16 vCPUs (AMD EPYC).", "Our DFT code, r²SCAN single point with band energies, 4 runs (6 atoms): from 3 s (60 k-points, bands at 11 k-points) to 12 s (108 k-points, bands at 4 k-points) on 4 vCPUs, summing to 24 s.", "Our DFT code, HSE06 single point with band energies (6 atoms, 108 k-points, bands at 5 k-points): 82 s on 16 vCPUs (AMD EPYC).", "Our DFT code, r²SCAN DFPT Γ-point phonons, permittivity and Born charges with their ground state (6 atoms, 108 k-points, further k-points of its own for the field's response): 32 s on 16 vCPUs (AMD EPYC).", "pydefect, finite-size charge corrections, 15 runs: 2 to 4 s each on 4 vCPUs, summing to 41 s.", "Its runs, timed or not, include those on the perfect crystal, and any on an element, but not those behind its hull of competing phases."]}}